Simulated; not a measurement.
{"formula": "RbBaCrCl6", "space_group": "P-31c", "property": "relaxed structure and formation energy", "method": {"name": "r²SCAN+U+rVV10 (U = 1 eV on Cr)", "program": "dft", "known_error": "On oxides and halides with a U in our tests, it missed measured formation enthalpies by 0.03 eV per atom and volumes by 2% on average. Its competing phases and elements may have used any of our builds. Put on one zero, their energies agreed within 0.13 meV per atom in nine of ten, but about one magnetic run in fifty ended in another state."}, "notes": ["A learned potential took the relaxation's first steps, and DFT finished it. No distortion of lower symmetry was looked for, except any that an order of spins or orbitals brings, so the crystal may be unstable against one.", "The hull is built from a list of measured and predicted phases of these elements, in the same method. Most of those were relaxed by a learned potential and then loosely by DFT, which in a few left the potential's cell as it was.", "The energies of the metals with a U, and of O₂, F₂ and Cl₂, each have a shift that is fitted to measured formation enthalpies.", "The formation energy is relative to bcc Rb, bcc Ba, Cr's fitted energy and Cl₂'s fitted energy.", "Our list of phases has no other structure of this formula, so none was compared.", "In our tests on five chlorides and bromides, the gap in r²SCAN with a U was up to 1.5 eV too narrow.", "r²SCAN+U+rVV10 can choose the wrong magnetic order, or give one to a crystal that really has none."], "caution": "Some of these results are doubtful; see the notes after them.", "values": {"formation_energy_eV_per_atom": -2.055, "energy_above_hull_meV_per_atom": 99, "band_gap_eV": 3.08, "gap_is_direct": false, "least_direct_gap_eV": 3.09, "density_g_per_cm3": 2.91, "volume_Å3_per_atom": 30.89, "magnetic_order": "ferromagnetic", "kind_of_order_is_decided_in_this_method": false, "net_moment_μB_per_formula_unit": 3.0, "dimensions_of_bonding": 3, "is_polar": false, "nearest_neighbours_Å": {"Cr–Cl": 2.37, "Ba–Cl": 3.07, "Rb–Cl": 3.2}, "neighbours": {"Rb": "6 Cl at 3.20 Å [RbCl₆ octahedron, angles 82 to 98°]", "Ba": "6 Cl at 3.07 Å", "Cr": "6 Cl at 2.37 Å [CrCl₆ octahedron]", "Cl": "1 Cr at 2.37 Å, 1 Ba at 3.07 Å and 1 Rb at 3.20 Å"}, "lowest_mixture_of_other_formulas": [{"formula": "Rb3Cr2Cl9", "space_group": "P6_3/mmc", "share_of_atoms": 0.518, "formation_energy_eV_per_atom": -1.846, "structure_is_by_analogy": true}, {"formula": "BaCl2", "space_group": "Pnma", "share_of_atoms": 0.333, "formation_energy_eV_per_atom": -2.955, "structure_is_from": "the Materials Project"}, {"formula": "CrCl3", "space_group": "R-3", "share_of_atoms": 0.148, "formation_energy_eV_per_atom": -1.428, "structure_is_from": "the Materials Project"}], "energy_above_that_mixture_meV_per_atom": 99}, "structure": {"cell": {"a": 7.388, "c": 11.76}, "sites": [["Rb", "2b", 0, 0, 0], ["Ba", "2c", "1/3", "2/3", 0.25], ["Cr", "2d", "2/3", "1/3", 0.25], ["Cl", "12i", 0.0705, 0.4083, 0.633]], "relaxed_in": "r²SCAN+U+rVV10 (U = 1 eV on Cr)", "before_relaxation": {"source": "a calculated one from the Alexandria database", "space_group": "P-31c", "cell": {"a": 7.384, "c": 13.003}, "sites": [["Rb", "2b", 0, 0, 0], ["Ba", "2c", "1/3", "2/3", 0.25], ["Cr", "2d", "2/3", "1/3", 0.25], ["Cl", "12i", 0.071, 0.4065, 0.6428]]}}, "notes_on_the_results": {"notes": ["Through its 6 Cl, Ba shares edges with 3 Cr. Through its 6 Cl, Cr shares edges with 3 Ba. That count leaves out Rb.", "The magnetic order is undecided, since the lowest states are too close to rank with confidence. The spins lie 7.3 Å or more apart and hardly couple, so they would be paramagnetic at all but the lowest temperatures.", "The gap depends on the order: in r²SCAN+U+rVV10 and on the same k-points, another state, with opposed spins and no net moment, has a gap that is 0.05 eV wider.", "Occupations of the d shells' natural orbitals, out of 1 for each spin, with U = 1 eV on Cr: Cr, majority 0.98 × 3, 0.37 × 2 and minority 0.25 × 2, 0.08 × 3.", "The band gap is indirect, from a point near k = (0.28, 0.22, 0.42) to a point near k = (0.67, −0.33, 0.33). At their nearest, the two edges' k-points lie 0.20 Å⁻¹ apart. Both edges of the gap belong to the majority spin. The least direct gap within one spin lies at a point near k = (0.61, −0.29, 0.41). Here k is in the reciprocal axes of the conventional cell."]}, "run_times": {"relaxation_and_ground_state": ["The learned potential PET-OMat, first guess at the structure, which DFT may not use (18 atoms): 12 s on 4 vCPUs (AMD EPYC).", "r²SCAN+U+rVV10 single point, 14 runs (spin-polarised): from 9 s (18 atoms, 32 k-points) to 79 s (36 atoms, 48 k-points) on 16 vCPUs (Intel Xeon), summing to 6.3 min.", "r²SCAN+U+rVV10 single point, 4 runs (18 atoms, light settings): from 17 s (18 k-points) to 33 s (18 k-points, spin-polarised) on 4 vCPUs (Intel Xeon), summing to 1.7 min.", "r²SCAN+U+rVV10 relaxation, 4 runs (spin-polarised): from 18 s (18 atoms, 18 k-points, 2 steps) to 61 s (36 atoms, 12 k-points, 6 steps) on 16 vCPUs (Intel Xeon), summing to 2.1 min.", "r²SCAN+U+rVV10 single point with band energies, 3 runs (18 atoms, 96 k-points, spin-polarised): from 21 s (bands at 21 k-points) to 22 s (bands at 33 k-points) on 16 vCPUs (Intel Xeon), summing to 65 s.", "Together these used 2.7 vCPU-hours."]}}